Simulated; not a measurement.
{"formula": "C25H20N2O8", "space_group": "P1", "property": "Bader charges", "method": {"name": "r²SCAN+rVV10, with Bader's analysis of the density", "program": "our DFT code", "known_error": "In our tests on over 100 crystals, our DFT code's and VASP's mean charges of an element differed by 0.01 e in the median, and by about 0.3 e at most, in perchlorates, where our DFT code's match a calculation with all the electrons."}, "notes": ["Sites are numbered by element in the order of the structure's list, and are given only where an element's atoms differ by 0.05 e or more.", "A Bader charge is not an oxidation state: in a salt it's usually smaller, and in an alloy it also counts how the atoms share the space.", "Our own script averages the atoms' charges, and gives any maximum of the density on a bond between two like atoms of a non-metal or metalloid to those atoms."], "caution": "The crystal's structure or ground state is in some doubt; see the notes after the results.", "structure": {"cell": {"a": 6.321, "b": 7.002, "c": 12.116, "alpha": 98.79, "beta": 99.58, "gamma": 91.02}, "sites": [["C", "1a", 0, 0, 0], ["C", "1a", 0.0231, 0.4841, 0.5055], ["C", "1a", 0.0288, 0.5337, 0.3128], ["C", "1a", 0.0189, 0.2007, 0.0202], ["C", "1a", 0.1221, 0.5618, 0.4269], ["C", "1a", 0.3518, 0.0601, 0.4687], ["C", "1a", 0.3751, 0.0717, 0.6685], ["C", "1a", 0.411, 0.958, 0.7638], ["C", "1a", 0.4122, 0.7565, 0.7464], ["C", "1a", 0.4396, 0.6575, 0.8381], ["C", "1a", 0.4451, 0.0614, 0.8738], ["C", "1a", 0.4704, 0.7637, 0.9464], ["C", "1a", 0.477, 0.9649, 0.9661], ["C", "1a", 0.5425, 0.2105, 0.3333], ["C", "1a", 0.5698, 0.1125, 0.4414], ["C", "1a", 0.7021, 0.9328, 0.4238], ["C", "1a", 0.6956, 0.2738, 0.5312], ["C", "1a", 0.742, 0.3404, 0.3521], ["C", "1a", 0.8345, 0.3728, 0.4665], ["C", "1a", 0.8369, 0.4241, 0.2747], ["C", "1a", 0.8614, 0.3059, 0.7241], ["C", "1a", 0.9173, 0.9924, 0.8005], ["C", "1a", 0.9255, 0.1946, 0.8185], ["C", "1a", 0.9527, 0.8935, 0.8918], ["C", "1a", 0.9792, 0.2976, 0.928], ["H", "1a", 0.0611, 0.2772, 0.1059], ["H", "1a", 0.093, 0.5057, 0.5945], ["H", "1a", 0.1051, 0.5987, 0.253], ["H", "1a", 0.2727, 0.6454, 0.4548], ["H", "1a", 0.2632, 0.9544, 0.4004], ["H", "1a", 0.2566, 0.1868, 0.4834], ["H", "1a", 0.3918, 0.6767, 0.6613], ["H", "1a", 0.3979, 0.2954, 0.3272], ["H", "1a", 0.4364, 0.5014, 0.8248], ["H", "1a", 0.446, 0.2175, 0.8866], ["H", "1a", 0.5037, 0.043, 0.0518], ["H", "1a", 0.5253, 0.103, 0.2566], ["H", "1a", 0.5854, 0.3751, 0.5669], ["H", "1a", 0.6155, 0.8267, 0.3549], ["H", "1a", 0.7352, 0.8652, 0.4998], ["H", "1a", 0.763, 0.405, 0.186], ["H", "1a", 0.8554, 0.9696, 0.4002], ["H", "1a", 0.878, 0.912, 0.7155], ["H", "1a", 0.9408, 0.7374, 0.8782], ["H", "1a", 0.9863, 0.4539, 0.9407], ["O", "1a", 0.0022, 0.7184, 0.0771], ["O", "1a", 0.0832, 0.9884, 0.192], ["O", "1a", 0.3493, 0.2449, 0.6828], ["O", "1a", 0.3757, 0.9634, 0.5682], ["O", "1a", 0.4889, 0.4832, 0.0262], ["O", "1a", 0.5131, 0.7572, 0.1388], ["O", "1a", 0.8096, 0.1894, 0.6244], ["O", "1a", 0.8481, 0.4803, 0.7368], ["N", "1a", 0.0313, 0.8955, 0.097], ["N", "1a", 0.4933, 0.6606, 0.0442]], "relaxed_in": "r²SCAN+rVV10", "starting_structure": "a measured one from the Crystallography Open Database"}, "values": {"mean_charges_e": {"C": 0.17, "H": 0.08, "O": -0.84, "N": 0.38}, "charges_of_unlike_sites_e": {"C1": 0.19, "C2": -0.04, "C3": -0.05, "C4": 0.02, "C5": -0.05, "C6": 0.39, "C7": 1.66, "C8": -0.02, "C9": 0.01, "C10": 0.03, "C11": 0.01, "C12": 0.19, "C13": 0.0, "C14": -0.01, "C15": 0.07, "C16": -0.03, "C17": 0.43, "C18": -0.03, "C19": -0.05, "C20": -0.03, "C21": 1.65, "C22": 0.0, "C23": -0.02, "C24": 0.02, "C25": 0.0, "H1": 0.13, "H2": 0.07, "H3": 0.07, "H4": 0.04, "H5": 0.07, "H6": 0.08, "H7": 0.09, "H8": 0.04, "H9": 0.14, "H10": 0.12, "H11": 0.11, "H12": 0.04, "H13": 0.07, "H14": 0.04, "H15": 0.02, "H16": 0.06, "H17": 0.02, "H18": 0.1, "H19": 0.14, "H20": 0.12, "O1": -0.5, "O2": -0.47, "O3": -1.23, "O4": -1.15, "O5": -0.5, "O6": -0.48, "O7": -1.15, "O8": -1.22}, "mean_basin_volumes_Å3": {"C": 9.5, "H": 6.4, "O": 16.2, "N": 7.2}}, "ground_state": {"method": "r²SCAN+rVV10", "program": "our DFT code", "energy_above_hull_meV_per_atom": 331, "magnetic_order": "none"}, "notes_on_the_results": {"notes": ["The basins leave out 3% of the cell, where the density is under 0.001 electrons per bohr³.", "The remaining notes are on the crystal's structure and ground state.", "Its volume ends 8% smaller than in the measured structure from which it began. The calculation leaves out thermal and zero-point expansion.", "In our tests on crystals of molecules, so narrow a gap in r²SCAN+rVV10 was typically 25 to 40% narrower than HSE06's, which may itself be too narrow."]}, "run_times": {"this_property": ["Our DFT code, r²SCAN+rVV10 single point with Bader charges (55 atoms, 90 k-points): 53 s on 16 vCPUs (AMD EPYC)."]}}